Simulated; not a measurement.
{"film": "amorphous InGaZnO₄ of low density (5.53 g/cm³)", "defect": "one N in place of an O", "series": "N atoms in place of O in amorphous InGaZnO₄ of low density (5.53 g/cm³), from site to site", "method": "Plane-wave PAW DFT in our DFT code, at the one k-point (¼, ¼, ¼) and at the film's own fixed lattice. r²SCAN found the structures, with the middle of a smooth cutoff at 330 eV in the searches and then at 540 eV. HSE06, DD-PBE0 and HISS are single points at those structures, at 510 eV. DD-PBE0 has 1/ε∞ = 0.292 of exact exchange, by the film's calculated ε∞, and HISS is a double range-separated hybrid. An even number of electrons was relaxed without spin, and then tested for a lower magnetic state in r²SCAN, but not in the hybrids. \"HSE06, relaxed\" is no single point, but has each structure converged again in HSE06. At each charge DFT relaxed starting structures about the site. Where a first round of those gave a form of the wanted sort, with an even number of electrons, a learned potential proposed more. The lowest form of that sort was taken, which needn't be the lowest in the cell. Where hops were searched, it then settled, step by step, into any lower minimum that it reaches with its charge kept, either over less than 0.2 eV or, if that minimum is no hop away, by a way no higher than its lowest hop. The film wasn't annealed about it. At −1 it's the ion N³⁻ at the chosen O's site, or within 2.5 Å of it. At 0 that N has one hole, and at +1 it's bonded to a neighbouring O, wherever the two then lie. A lone N with two holes, or one that is bonded to several O, wasn't searched. A single hole counts as trapped if two atoms have at least 0.45 of its spin in r²SCAN, by Hirshfeld's moments. r²SCAN tends to spread a hole, and to distort the film too little about it. It may find none where a hybrid would, and the hybrids' single points may bind one too weakly. That, or a missed form, would make the correlation energy U too low. A formation energy has the Fermi level at the same method's conduction edge, counts N from ½N₂ and O from ½O₂ at rest, and has Kumagai and Oba's correction for a charge's images. A level (q/q′) is the Fermi level at which those charges' lowest forms tie. Unless they say otherwise, levels are counted from the same method's conduction edge in the perfect cell, with its atoms at rest, so a positive one is in the band. The valence edge is that cell's highest filled level, and a level under it means that the holes would rather be in the band. Two charges' forms may lie at different places, and what is calculated from both then includes the energy of that move. The edges are from a 2×2×2 mesh through Γ. Electrons that spread over more than a quarter of the atoms are the band's, and give no value. Atoms' charges and spins, lengths and harmonic wavenumbers are r²SCAN's, the last with all but the defect's own atoms held. A free energy adds the ideal gases, those atoms' modes and an O₂'s spin states, less the chosen O's three modes for each O of the film that those atoms include or replace, and no other change in the film's vibrations or edges. To see whether the glass itself had relaxed, each of r²SCAN's forms was undone and relaxed, which can miss a gain. A form one hop away wasn't, and may include one. It's the end of a hop that was recorded, and others may end lower. In, Ga and Zn count as bonded to O, F or N within 2.65, 2.35 and 2.5 Å, and to Cl within 0.35 more. Two anions are bonded within 2.1 Å, or 2.3 with Cl. A metal's count of O leaves out an added O₂. Its bond to O is broken or made if it passes that length by 0.15 Å on both sides. Coordinates are in Å from the middle of the defect's anions, or from the O that has most of a lone hole, as are a form's distances to the chosen site and to other forms. The film's change leaves out any atom that is added or taken out, with its bonds.", "film's_making": "The film is modelled by 8 cubic, periodic and stoichiometric cells of 168 atoms, with no surface and no hydrogen of their own. A learned potential cooled each from a melt, at 10 K/ps from 1,900 to 700 K, in a swollen box that it then released, which left it less dense, with wider voids. r²SCAN relaxed the cells to zero pressure, though a cube keeps a shear stress of about 1 GPa, and aged them: it put a vacancy (neutral, and +2) or a proton at each O, or a hydride beside each metal atom, relaxed, undid that and relaxed again, and kept any form that was over 0.04 eV lower with no O–O or metal–metal bond. A wider search can still find lower ones. A sputtered or ALD film isn't made so, and its structure may differ.", "known_errors": "At 30 sites of ten such defects in three compositions, r²SCAN's search was repeated with up to twice the starts and other random shakes. Of their 55 forms, 51 kept their energy within 0.05 eV. The other four differed by 0.3 to 0.5 eV (20 to 35% of r²SCAN's mean gap), two each way, so a search can miss a lower form. In cells four times as large, relaxed again in r²SCAN at the lower cutoff and with no new search, 55 formation energies moved by 0.13 eV, and 39 levels by 0.12 (root mean squares; both about 9% of that gap). Those of charged added O, of two holes and of two trapped electrons moved by up to 0.5. At the same structures, 16 r²SCAN levels differed in VASP by 0.04 eV, and 47 formation energies by 0.08 (root mean squares; 3 and 6% of that gap). From each method's conduction edge, 27 two-electron levels of added O, and of N, F or Cl in an O's place, lay on average 0.60 eV higher in r²SCAN than in the RPA with G₀W₀'s edge, and 0.42 higher in HSE06 (20 and 14% of G₀W₀'s gap). DD-PBE0's and HISS's differed from the RPA's by 2 and 4% of it (root mean squares).", "lab_check": "No energy or level of this defect in an amorphous film was compared with a measurement, so those and their trends with composition are unchecked. In crystals, the enthalpies of making Zn₃N₂, GaN and InN from their metals' oxides and N₂, with O₂ given off, were compared with measured ones, at 298 K and with r²SCAN's harmonic modes. HSE06's were 8% too low (0.39 eV for each N; a root mean square), which misses our bar of 0.2 eV, DD-PBE0's 8%, r²SCAN's 6% and HISS's 3%. HSE06's changes between metals were off by 22% of the measured changes, within our bar of 50%. In crystalline ZnO, the (0/−1) level's depth under the conduction edge was compared with a measured optical threshold. HSE06's was 45% too shallow (0.95 eV), which misses our bar of 0.3 eV, r²SCAN's 72%, DD-PBE0's 30% and HISS's 27%, though a threshold can overstate a level's depth. There HSE06 puts most of the neutral form's hole on N, as is observed. The level's change between oxides is unchecked. HSE06's gap of amorphous InGaZnO₄ is 21% under measured ones, and DD-PBE0's and HISS's are 8 to 9% over.", "cell": {"atoms": "In24 Ga24 Zn24 O96", "side_Å": 13.11, "film's_density_g/cm³": 5.53}, "site": "cell 1, site 145 (In3Ga), an O that was chosen at random, apart from its cell's others", "that_O_in_the_perfect_film": {"its_metals_(and_how_many_O_each_has)": "Ga at 1.90 Å (5 O), In at 2.25 Å (6 O), In at 2.25 Å (6 O), In at 2.32 Å (5 O)", "Bader_charge_e": -1.33, "electron's_potential_energy_over_the_mean_at_O_eV": 0.36, "atoms_within_3.5_Å_of_it_xyz": "O 0.00 0.00 0.00; Ga -1.27 -0.17 -1.40; In 2.16 -0.60 -0.03; In 0.55 2.11 -0.55; In -0.61 -1.97 1.07; O -2.08 -1.54 -0.30; O 1.81 1.56 1.08; O 1.96 0.84 -1.79; O -0.84 1.72 -2.10; O 1.45 -2.25 1.15; O -0.29 -1.01 -2.77; In 0.75 0.86 2.74; O -0.69 -0.71 2.82"}, "cell's_gap_eV": {"r²SCAN": 1.36, "HSE06": 2.53, "DD-PBE0": 3.64, "HISS": 3.42, "HSE06, relaxed": 2.61}, "calculated_static_permittivity_in_the_correction": 11.0, "charges": [{"charge": "+1", "starting_structures": "33", "it_is": "N bonded to an O", "bonds": ["O–N at 1.557 Å"], "its_anions": [{"atom": "O", "its_metals_(and_how_many_O_each_has)": "Zn at 2.02 Å (5 O), Zn at 2.03 Å (4 O), Zn at 2.33 Å (5 O)", "Bader_charge_e": -0.9}, {"atom": "N", "its_metals_(and_how_many_O_each_has)": "Ga at 2.06 Å (4 O), In at 2.14 Å (3 O), In at 2.18 Å (4 O)", "Bader_charge_e": -0.91}], "from_the_chosen_site_Å": 1.98, "film's_change": {"furthest_move": "O by 0.82 Å", "move_over_0.5_Å": "2 O", "bonds_broken": "2 In–O"}, "atoms_within_3.5_Å_xyz": "O 0.43 0.22 -0.61; N -0.43 -0.22 0.61; Zn 0.37 -1.54 -1.61; In -0.89 1.87 1.04; In 1.02 -1.46 1.58; Ga -2.33 -0.53 -0.13; Zn 2.23 1.05 -0.21; O -2.18 1.36 -0.66; Zn -0.96 1.14 -2.22; O -1.60 -1.53 -1.54; O 1.41 -2.54 -0.22; O 2.66 -0.21 1.48; O 0.35 1.61 2.72; O 0.60 0.69 -3.35", "its_own_atoms'_wavenumbers_cm⁻¹": [707, 661, 511, 429, 344, 262], "highest_filled_Kohn–Sham_level,_where_it's_over_the_valence_edge_and_lies_at_the_defect,_from_the_conduction_edge_eV": {"HSE06": -2.3, "DD-PBE0": -3.39, "HISS": -3.18, "HSE06, relaxed": -2.24}, "formation_energy_eV": {"r²SCAN": 5.51, "HSE06": 5.5, "DD-PBE0": 5.99, "HISS": 5.99, "HSE06, relaxed": 5.5}, "of_which_the_images'_correction_in_r²SCAN_eV": 0.13, "to_add_for_a_free_energy_eV": {"against": "1 bar of N₂ and 0.2 bar of O₂", "100 °C": -0.05}}, {"charge": "0", "starting_structures": "8, of which 1 shared their charge with a band, or had no bond to hold it", "its_anions": [{"atom": "N", "its_metals_(and_how_many_O_each_has)": "Ga at 2.01 Å (4 O), In at 2.23 Å (4 O), In at 2.30 Å (5 O), In at 2.48 Å (5 O), In at 2.54 Å (4 O)", "Bader_charge_e": -1.29, "spin": 0.6}], "atoms_with_at_least_0.1_of_the_hole's_spin": [{"atom": "N", "its_metals_(and_how_many_O_each_has)": "Ga at 2.01 Å (4 O), In at 2.23 Å (4 O), In at 2.30 Å (5 O), In at 2.48 Å (5 O), In at 2.54 Å (4 O)", "Bader_charge_e": -1.29, "spin": 0.6, "is_the_defect's_own_atom": true}, {"atom": "O", "its_metals_(and_how_many_O_each_has)": "Zn at 1.92 Å (4 O), Ga at 1.93 Å (4 O), In at 2.05 Å (4 O)", "Bader_charge_e": -1.22, "spin": 0.13, "from_the_first_Å": 2.59, "is_the_defect's_own_atom": false}], "from_the_chosen_site_Å": 0.26, "film's_change": {"furthest_move": "O by 0.55 Å", "move_over_0.5_Å": "1 O", "bonds_broken": "1 In–O"}, "atoms_within_3.5_Å_xyz": "N 0.00 0.00 0.00; Ga -1.29 -0.19 -1.53; In 2.02 -0.90 -0.27; In 0.43 2.14 -0.75; In 0.54 0.75 2.30; In -0.70 -2.23 0.99; O -2.06 -1.53 -0.37; O 1.61 1.99 0.97; O 1.78 0.74 -1.97; O -0.84 -0.88 2.65; O -0.95 1.65 -2.28; O 1.33 -2.57 0.92; O -0.40 -1.11 -2.92", "formation_energy_eV": {"r²SCAN": 4.77, "HSE06": 4.85, "DD-PBE0": 4.9, "HISS": 5.05, "HSE06, relaxed": 4.83}}, {"charge": "−1", "starting_structures": "25", "it_is": "a nitride ion", "its_anions": [{"atom": "N", "its_metals_(and_how_many_O_each_has)": "Ga at 2.01 Å (4 O), In at 2.16 Å (3 O), In at 2.25 Å (5 O), In at 2.37 Å (4 O), In at 2.39 Å (5 O)", "Bader_charge_e": -1.6}], "from_the_chosen_site_Å": 0.29, "film's_change": {"furthest_move": "O by 0.70 Å", "move_over_0.5_Å": "1 O", "bonds_broken": "1 In–O"}, "atoms_within_3.5_Å_xyz": "N 0.00 0.00 0.00; Ga -1.35 -0.19 -1.48; In 1.95 -0.89 -0.23; In 0.43 2.08 -0.76; In -0.77 -2.04 0.92; In 0.48 0.82 2.19; O -2.24 -1.57 -0.45; O 1.57 2.20 1.01; O -0.91 -0.81 2.67; O 1.73 0.92 -2.22; O 1.26 -2.57 0.93; O -1.00 1.69 -2.30; O -0.44 -1.09 -2.89; O 2.11 -0.55 2.72", "its_own_atoms'_wavenumbers_cm⁻¹": [550, 480, 442], "highest_filled_Kohn–Sham_level,_where_it's_over_the_valence_edge_and_lies_at_the_defect,_from_the_conduction_edge_eV": {"r²SCAN": -0.74, "HSE06": -1.63, "DD-PBE0": -2.68, "HISS": -2.41, "HSE06, relaxed": -1.65}, "formation_energy_eV": {"r²SCAN": 4.23, "HSE06": 3.96, "DD-PBE0": 3.56, "HISS": 3.88, "HSE06, relaxed": 3.92}, "of_which_the_images'_correction_in_r²SCAN_eV": 0.12, "to_add_for_a_free_energy_eV": {"against": "1 bar of N₂ and 0.2 bar of O₂"}}], "between_the_charges'_forms_in_r²SCAN_Å": {"+1 and 0": 2.0, "+1 and −1": 2.0, "0 and −1": 0.1}, "levels_from_the_conduction_edge_eV": {"(+1/−1)": {"r²SCAN": -0.64, "HSE06": -0.77, "DD-PBE0": -1.21, "HISS": -1.06, "HSE06, relaxed": -0.79}, "(+1/0)": {"r²SCAN": -0.74, "HSE06": -0.65, "DD-PBE0": -1.09, "HISS": -0.95, "HSE06, relaxed": -0.66}, "(0/−1)": {"r²SCAN": -0.54, "HSE06": -0.89, "DD-PBE0": -1.33, "HISS": -1.17, "HSE06, relaxed": -0.91}}, "those_levels_over_the_valence_edge_eV": {"(+1/−1)": {"r²SCAN": 0.72, "HSE06": 1.76, "DD-PBE0": 2.43, "HISS": 2.36, "HSE06, relaxed": 1.82}, "(+1/0)": {"r²SCAN": 0.62, "HSE06": 1.88, "DD-PBE0": 2.55, "HISS": 2.47, "HSE06, relaxed": 1.95}, "(0/−1)": {"r²SCAN": 0.82, "HSE06": 1.65, "DD-PBE0": 2.31, "HISS": 2.25, "HSE06, relaxed": 1.69}}, "correlation_energy_U,_the_second_electron's_level_less_the_first's_eV": {"r²SCAN": 0.2, "HSE06": -0.23, "DD-PBE0": -0.24, "HISS": -0.23, "HSE06, relaxed": -0.25}, "stablest_of_these_charges_at_the_conduction_edge,_before_any_hop": {"r²SCAN": "−1", "HSE06": "−1", "DD-PBE0": "−1", "HISS": "−1", "HSE06, relaxed": "−1"}, "those_methods_agree_on_it": true, "formation_energy_of_this_site's_bare_vacancy,_before_any_settling_elsewhere,_by_charge_eV": {"+2": {"r²SCAN": 2.48, "HSE06": 2.61, "DD-PBE0": 3.59, "HISS": 3.6, "HSE06, relaxed": 2.65}, "0": {"r²SCAN": 2.42, "HSE06": 2.06, "DD-PBE0": 2.08, "HISS": 2.25, "HSE06, relaxed": 2.06}}, "energy_of_filling_it_from_½N₂,_with_electrons_at_the_conduction_edge_eV": {"from charge 0 to −1": {"r²SCAN": 1.82, "HSE06": 1.91, "DD-PBE0": 1.49, "HISS": 1.62, "HSE06, relaxed": 1.86}, "from charge +2 to −1": {"r²SCAN": 1.75, "HSE06": 1.35, "DD-PBE0": -0.02, "HISS": 0.28, "HSE06, relaxed": 1.27}}, "note_on_the_runs": "A run of rough relaxations has up to four, with the time of all and the steps of the longest.", "run_times": ["rough r²SCAN relaxations of a search, in our DFT code, 27 runs (168 atoms): 87 to 1,517 s each on 4 vCPUs (AMD EPYC, Intel Xeon).", "relaxations with a learned potential, and not DFT, 2 runs (168 atoms): 6 to 7 s each on one shared H100.", "r²SCAN relaxation and single point, in our DFT code, 3 runs (168 atoms): 557 to 597 s each on 8 vCPUs (Intel Xeon).", "single points in HSE06, DD-PBE0, HISS, with the search for lower states, in our DFT code, 3 runs (168 atoms): 44 to 116 s each on one H100.", "HSE06 relaxation and single point, in our DFT code, 3 runs (168 atoms): 27 to 52 s each on one H100.", "r²SCAN force constants by finite differences, in our DFT code, 3 runs (168 atoms): 220 to 934 s each on 8 vCPUs (AMD EPYC, Intel Xeon).", "the molecule N₂ in each method, with its modes, in our DFT code (2 atoms): 175 s on 8 vCPUs (AMD EPYC).", "the molecule O₂ in each method, in our DFT code (2 atoms): 229 s on 8 vCPUs (AMD EPYC).", "rough r²SCAN relaxations of a search, in our DFT code (168 atoms): 42 s on 8 vCPUs (AMD EPYC).", "r²SCAN relaxation and single point, in our DFT code (168 atoms): 12 s on one H200.", "single points in HSE06, DD-PBE0, HISS, with the search for lower states, in our DFT code (168 atoms): 39 s on one H200.", "HSE06 relaxation and single point, in our DFT code (168 atoms): 20 s on one H200.", "single points in r²SCAN, HSE06, DD-PBE0, HISS, with the search for lower states, in our DFT code (168 atoms): 120 s on one H200.", "single points in HSE06, with the search for lower states, in our DFT code (168 atoms): 39 s on one H200."]}